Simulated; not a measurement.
{"formula": "SrGdCrO4", "space_group": "I4mm", "property": "altermagnetism and spin splitting", "method": {"name": "r²SCAN+U (U = 1 eV on Cr)", "program": "dft", "known_error": "Its classing of a given order agreed with a second analysis for all 137 antiferromagnets in our tests, so it is as sure as the calculated order and structure."}, "notes": ["The remaining notes are on the crystal's structure and ground state.", "In our tests on oxides, the gap in r²SCAN with a U missed measured ones by 0.5 eV on average, and was about as often too wide as too narrow.", "r²SCAN+U can choose the wrong magnetic order, or give one to a crystal that really has none."], "structure": {"cell": {"a": 3.823, "c": 12.139}, "sites": [["Sr", "2a", 0, 0, 0], ["Gd", "2a", 0, 0, 0.2824], ["Cr", "2a", 0, 0, 0.6425], ["O", "2a", 0, 0, 0.4687], ["O", "2a", 0, 0, 0.8065], ["O", "4b", 0, 0.5, 0.1527]], "relaxed_in": "r²SCAN+U (U = 1 eV on Cr)", "starting_structure": "a guess, made by putting other elements into a known structure and scaling its cell"}, "values": {"is_altermagnet": false, "largest_spin_moment_within_a_sphere_μB": 6.85}, "ground_state": {"method": "r²SCAN+U", "program": "dft", "energy_above_hull_meV_per_atom": 15, "magnetic_order": "antiferromagnetic"}, "notes_on_the_results": {"notes": ["In the calculated order, Cr spins are opposed in all of the Cr–Cr pairs at 3.82 Å and in none at 5.41 Å. In the calculated order, Gd spins are opposed in all of the Gd–Gd pairs at 3.82 Å and in none at 5.41 Å. The real crystal's pattern can be another.", "It isn't an altermagnet, since a translation takes one spin's atoms to the other's, which makes the two spins' bands the same at every k-point. None of the orders that were searched is one."]}}